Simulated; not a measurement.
{"formula": "Y3Al5O12", "space_group": "Ia-3d", "property": "a dopant's or impurity's charge states, levels and formation energy", "of": {"defect": "Co on Y's site"}, "series": ["Guests on Y's site in Y3Al5O12 (Ia-3d)", "Co on Y's site in different crystals"], "results": {"r²SCAN": {"method": {"name": "r²SCAN supercell at one k-point, searched from several starting structures in PBEsol, corrected for its size, and set against HSE06's band edges, with the energies of the states that are stable or nearly so from a larger supercell of 160 atoms", "program": "VASP 6.6.1 for the supercells and the alignment of the band edges, and our DFT code for the host's permittivities, gap in HSE06 and competing phases, with our own scripts for the search, the relaxations and the size correction", "known_error": "As it's run here, against 45 measured levels of 3d metals on a site (19 in Si or Ge), this method was 0.21 eV off on average, or 17% of the gap (101% at worst), and mostly too high, where guessing mid-gap is 24% off. Any that it didn't find in the gap (8) count as at its edge. That missed our pass mark, since it often mistook the change from one guest to another. As it's run here, 30 levels of 3d metals were 0.19 eV from measured ones on average, or 22% of their mean depth, and mostly too high. Any that it didn't find in the gap (1) count as at its edge. The tests of the method as it's run here weren't blind: the calculation, and our rules for which values count, were refined after results on those cases had been seen, though nothing was fitted to them. With earlier builds and no larger supercell, a blind test passed our mark on 28 levels of Ti to Cu, nearly all in tetrahedral semiconductors, whose depths were 0.18 eV from measured ones on average (21% of the mean depth), though both in gaps of over 3.5 eV were 0.8 eV too high. Formation energies were checked only for 8 interstitial 3d metals in Si, and were 0.43 eV (16%) from measured ones on average, and mostly too low.", "formation_energies": "They are VASP's, all lowered by 0.07 eV, which is our DFT code's difference from it on single points at a charge of −1, each with its own elements. That is because VASP's PAW files here are lighter. At a charge of +4 the shifted energy still lies about 0.22 eV above our DFT code's."}, "values": {"host_band_gap_in_HSE06_eV": 6.25, "stable_charges": [2, 1, 0, -1, -2], "further_charges_may_be_stable": true, "transition_levels": [{"charges": "+2/+1", "above_valence_band_eV": 0.57, "below_conduction_band_eV": 5.69}, {"charges": "+1/0", "above_valence_band_eV": 0.92, "below_conduction_band_eV": 5.33}, {"charges": "0/-1", "above_valence_band_eV": 2.23, "below_conduction_band_eV": 4.03}, {"charges": "-1/-2", "above_valence_band_eV": 5.69, "below_conduction_band_eV": 0.56}], "formation_energy_with_fermi_level_at_valence_band_top_eV": {"+2": 0.65, "+1": 1.22, "0": 2.14, "-1": 4.36, "-2": 10.05, "-3": 17.04}, "formation_energy_with_fermi_level_in_mid_gap_eV": 1.24, "growth_for_these_energies": {"favours_the_defect": "most", "chemical_potentials_from_elements_at_0_K_eV": {"Co": -1.77, "Y": -8.43}, "in_equilibrium_with": ["O₂ gas at 1000 K and 1 bar", "solid Co₃O₄ from the Materials Project", "solid Al₂O₃ from the Materials Project"]}, "unpaired_electrons": {"+2": null, "+1": null, "0": 4, "-1": 3, "-2": 2}, "capture_of_a_carrier": {"charge_before": 0, "captures": "electron", "zero_phonon_line_eV": 4.03, "relaxation_energy_eV": 0.91, "mean_phonon_energy_meV": 71, "huang_rhys_factor": 12.8, "classical_barrier_to_nonradiative_capture_eV": 2.69, "emission_peak_if_radiative_eV": 3.12, "emission_width_at_300_K_eV": 0.64}}, "bader_charges": {"method": "Bader's partition of r²SCAN's density in our DFT code, on VASP's structures and spins, in units of e. They are usually much smaller than formal charges.", "by_the_cell's_charge": {"+4": {"guest": 1.68, "atom_that_it_replaces": 2.25, "nearest_neighbours": [{"element": "O", "count": 6, "mean_charge": -1.27, "in_the_perfect_crystal": -1.64}]}, "+2": {"guest": 1.69, "atom_that_it_replaces": 2.25, "nearest_neighbours": [{"element": "O", "count": 5, "mean_charge": -1.4, "in_the_perfect_crystal": -1.64}]}, "+1": {"guest": 1.73, "atom_that_it_replaces": 2.25, "nearest_neighbours": [{"element": "O", "count": 6, "mean_charge": -1.48, "in_the_perfect_crystal": -1.64}]}, "0": {"guest": 1.65, "atom_that_it_replaces": 2.25, "nearest_neighbours": [{"element": "O", "count": 6, "mean_charge": -1.55, "in_the_perfect_crystal": -1.64}]}, "−1": {"guest": 1.36, "atom_that_it_replaces": 2.25, "nearest_neighbours": [{"element": "O", "count": 6, "mean_charge": -1.62, "in_the_perfect_crystal": -1.64}]}, "−2": {"guest": 0.8, "atom_that_it_replaces": 2.25, "nearest_neighbours": [{"element": "O", "count": 5, "mean_charge": -1.65, "in_the_perfect_crystal": -1.64}]}}}, "second_code": {"method": "Our DFT code repeated the stable states in r²SCAN as single points on VASP's structures and spins, with its own PAW files and its own energies of the elements. It then searched each for a lower electronic state, with the spin free and the atoms held. The structures, the band edges, any change in a larger supercell and any hydrogen-like estimate are taken from the first calculation, so those aren't checked.", "levels_above_valence_band": {"(+2/+1)": {"VASP_eV": 0.57, "dft_eV": 0.62, "difference_as_percent_of_the_gap": 0.9}, "(+1/0)": {"VASP_eV": 0.92, "dft_eV": 0.91, "difference_as_percent_of_the_gap": -0.1}, "(0/−1)": {"VASP_eV": 2.23, "dft_eV": 2.28, "difference_as_percent_of_the_gap": 0.8}, "(−1/−2)": {"VASP_eV": 5.69, "dft_eV": 5.7, "difference_as_percent_of_the_gap": 0.1}}, "formation_energy_from_the_elements_in_mid_gap": {"VASP_eV": 7.96, "dft_eV": 7.89, "difference_as_percent": -0.9}, "search_by_charge": {"+4": "It found no state more than 0.05 eV lower.", "+2": "It found no state more than 0.05 eV lower.", "+1": "It found no state more than 0.05 eV lower.", "0": "It found no state more than 0.05 eV lower.", "−1": "It found no state more than 0.05 eV lower.", "−2": "It found no state more than 0.05 eV lower."}}}, "HSE06": {"method": {"name": "HSE06 supercell at one k-point, with the atoms relaxed from where r²SCAN left them after a search in PBEsol, and also from where the other hybrid did, and corrected for its size, with r²SCAN's changes of energy in a larger supercell of 160 atoms", "program": "Our DFT code, after the semilocal runs in VASP 6.6.1, with our own scripts for the search, the relaxations and the size correction", "known_error": "As it's run here, against 45 measured levels of 3d metals on a site (19 in Si or Ge), this method was 0.18 eV off on average, or 16% of the gap (101% at worst), where guessing mid-gap is 24% off. Any that it didn't find in the gap (7) count as at its edge. That missed our pass mark, since it often mistook the change from one guest to another. As it's run here, 30 levels of 3d metals were 0.18 eV from measured ones on average, or 21% of their mean depth. Any that it didn't find in the gap (5) count as at its edge. The tests of the method as it's run here weren't blind: the calculation, and our rules for which values count, were refined after results on those cases had been seen, though nothing was fitted to them."}, "values": {"host_band_gap_eV": 6.28, "stable_charges": [2, 1, 0, -1, -2], "further_charges_may_be_stable": true, "transition_levels": [{"charges": "+2/+1", "above_valence_band_eV": 0.41, "below_conduction_band_eV": 5.87}, {"charges": "+1/0", "above_valence_band_eV": 0.72, "below_conduction_band_eV": 5.56}, {"charges": "0/-1", "above_valence_band_eV": 1.79, "below_conduction_band_eV": 4.49}, {"charges": "-1/-2", "above_valence_band_eV": 5.92, "below_conduction_band_eV": 0.36}], "capture_of_a_carrier": {"charge_before": 0, "captures": "electron", "zero_phonon_line_eV": 4.49, "relaxation_energy_eV": 1.1, "mean_phonon_energy_meV": 71, "huang_rhys_factor": 15.5, "classical_barrier_to_nonradiative_capture_eV": 2.6, "emission_peak_if_radiative_eV": 3.39, "emission_width_at_300_K_eV": 0.7}}}, "DD-RSH-CAM": {"method": {"name": "DD-RSH-CAM supercell at one k-point, with the atoms relaxed from where r²SCAN left them after a search in PBEsol, and also from where the other hybrid did, and corrected for its size, with r²SCAN's changes of energy in a larger supercell of 160 atoms", "program": "Our DFT code, after the semilocal runs in VASP 6.6.1, with our own scripts for the search, the relaxations and the size correction", "known_error": "As it's run here, against 42 measured levels of 3d metals on a site (19 in Si or Ge), this method was 0.23 eV off on average, or 19% of the gap (89% at worst), where guessing mid-gap is 24% off. Any that it didn't find in the gap (7) count as at its edge. That missed our pass mark, since it often mistook the change from one guest to another. It gave no value for 3 more. As it's run here, 27 levels of 3d metals were 0.44 eV from measured ones on average, or 51% of their mean depth. We count that as a miss. Any that it didn't find in the gap (7) count as at its edge. It gave no value for 3 more, which may be the harder ones. The tests of the method as it's run here weren't blind: the calculation, and our rules for which values count, were refined after results on those cases had been seen, though nothing was fitted to them."}, "values": {"host_band_gap_eV": 8.08, "stable_charges": [2, 1, 0, -1], "further_charges_may_be_stable": true, "transition_levels": [{"charges": "+2/+1", "above_valence_band_eV": 1.77, "below_conduction_band_eV": 6.31}, {"charges": "+1/0", "above_valence_band_eV": 2.17, "below_conduction_band_eV": 5.91}, {"charges": "0/-1", "above_valence_band_eV": 2.76, "below_conduction_band_eV": 5.32}], "capture_of_a_carrier": {"charge_before": 0, "captures": "electron", "zero_phonon_line_eV": 5.32, "relaxation_energy_eV": 1.32, "mean_phonon_energy_meV": 72, "huang_rhys_factor": 18.5, "classical_barrier_to_nonradiative_capture_eV": 3.02, "emission_peak_if_radiative_eV": 4.0, "emission_width_at_300_K_eV": 0.77}}}}, "formation_energy_from_the_elements_in_mid_gap": {"about": "The guest comes from its element at 0 K, and any atom that it replaces returns to its own, so no compound limits their chemical potentials. The Fermi level is in the middle of HSE06's gap, and each method has its own lowest charge there. The elements have r²SCAN's structures and magnetic orders in each method, but for weak moments and moves worth under 0.05 eV, and any change that r²SCAN found in a larger supercell is added in each. Unless it's noted otherwise, the r²SCAN and rev-vdW-DF2 values are VASP's, shifted by our DFT code's difference from it on single points in r²SCAN. The HSE06 value comes from the same code and supercells as its levels, with no dispersion forces. The rev-vdW-DF2 value comes from single points in VASP on r²SCAN's structures and spins, at each charge within 0.5 eV of the lowest in r²SCAN. HSE06's and rev-vdW-DF2's formation energies haven't been checked against measurements. HSE06's value rests on elemental Co and Y, and a hybrid is poorly suited to a magnetic metal.", "r²SCAN": {"program": "VASP, shifted towards our DFT code", "charge": -1, "energy_eV": 7.89}, "HSE06": {"program": "our DFT code", "charge": -1, "energy_eV": 6.66, "by_charge_with_fermi_level_at_valence_band_top_eV": {"+2": 6.88, "+1": 7.29, "0": 8.01, "−1": 9.8, "−2": 15.72}}, "rev-vdW-DF2": {"program": "VASP, shifted towards our DFT code", "charge": -1, "energy_eV": 8.49}, "agreement": {"on_the_sign": "they agree", "spread_eV": 1.83, "spread_as_percent_of_the_mean_size": 24}}, "explaining_quantities": {"about": "These are for the first supercell, and the charges that came out stable, except those whose energy is only an estimate. Each functional relaxes from the last one's structure, and stops once it's predicted to gain under 8 meV more (16 in r²SCAN, after its first step), so distances may be a few hundredths of an Å off its own minimum, or still the last one's. One k-point can split bonds that should be equal, by as much as 6% for a soft centre in a narrow gap, and so a splitting of that size doesn't show a real distortion. A guest's move off its site may be false too. Orbitals are Kohn–Sham ones at the supercell's one k-point, which misses the band edges, and count from that functional's own valence-band top with no correction for the cell's charge, so they aren't transition levels. The nearest atoms needn't all be bonded.", "host_band_edges_on_r²SCAN's_structure_with_the_mean_potentials_aligned": {"r²SCAN": {"valence_band_top_eV": 0.0, "conduction_band_bottom_eV": 5.12}, "HSE06": {"valence_band_top_eV": -0.83, "conduction_band_bottom_eV": 5.42}}, "host_static_permittivity_in_r²SCAN_principal_values": [11.2, 11.2, 11.2], "r²SCAN": {"moments_and_shares": "within VASP's atomic spheres", "nearest_atoms_of_the_replaced_atom_Å": {"O": [2.31, 2.31, 2.31, 2.31, 2.44, 2.44, 2.44, 2.44]}, "by_charge": {"+4": {"is_settled": false, "nearest_atoms_Å": {"O": [1.9, 1.91, 1.93, 2.05, 2.08, 2.65], "Al": [2.83]}, "guest_off_its_site_Å": 0.63, "largest_move_of_a_host_atom_Å": 1.43, "the_cell's_moment_μB": 2, "moment_on_the_guest_μB": 0.94, "highest_filled_orbital": {"eV": -0.15, "percent_on_the_guest": 6}, "lowest_empty_orbital": {"eV": 0.46, "percent_on_the_guest": 6}}, "+2": {"is_settled": false, "nearest_atoms_Å": {"O": [1.91, 1.91, 1.96, 1.99, 2.0, 2.81], "Al": [2.81, 3.0]}, "guest_off_its_site_Å": 0.68, "largest_move_of_a_host_atom_Å": 0.44, "the_cell's_moment_μB": 4, "moment_on_the_guest_μB": 2.41, "highest_filled_orbital": {"eV": 0.05, "percent_on_the_guest": 7}, "lowest_empty_orbital": {"eV": 0.24, "percent_on_the_guest": 8}}, "+1": {"is_settled": false, "nearest_atoms_Å": {"O": [2.04, 2.06, 2.07, 2.1, 2.16, 2.31, 2.89, 2.93]}, "guest_off_its_site_Å": 0.42, "largest_move_of_a_host_atom_Å": 0.23, "the_cell's_moment_μB": 5, "moment_on_the_guest_μB": 3.09, "highest_filled_orbital": {"eV": 0.11, "percent_on_the_guest": 17}, "lowest_empty_orbital": {"eV": 0.35, "percent_on_the_guest": 53}}, "0": {"nearest_atoms_Å": {"O": [2.05, 2.09, 2.1, 2.16, 2.2, 2.37, 2.83], "Al": [2.92]}, "guest_off_its_site_Å": 0.38, "largest_move_of_a_host_atom_Å": 0.25, "the_cell's_moment_μB": 4, "moment_on_the_guest_μB": 3.0, "highest_filled_orbital": {"eV": 0.22, "percent_on_the_guest": 26}, "lowest_empty_orbital": {"eV": 1.24, "percent_on_the_guest": 80}}, "-1": {"no_atom_moved_in_this_functional": true, "nearest_atoms_Å": {"O": [2.17, 2.17, 2.22, 2.23, 2.26, 2.41, 2.86], "Al": [2.92]}, "guest_off_its_site_Å": 0.36, "largest_move_of_a_host_atom_Å": 0.16, "the_cell's_moment_μB": 3, "moment_on_the_guest_μB": 2.7, "highest_filled_orbital": {"eV": 1.66, "percent_on_the_guest": 89}, "lowest_empty_orbital": {"eV": 4.01, "percent_on_the_guest": 93}}, "-2": {"nearest_atoms_Å": {"O": [2.1, 2.19, 2.24, 2.29, 2.38, 2.9], "Al": [2.73, 3.02]}, "guest_off_its_site_Å": 0.62, "largest_move_of_a_host_atom_Å": 0.2, "the_cell's_moment_μB": 2, "moment_on_the_guest_μB": 1.95, "highest_filled_orbital": {"eV": 4.61, "percent_on_the_guest": 96}, "lowest_empty_orbital": {"eV": 5.43, "percent_on_the_guest": 0}}}}, "HSE06": {"moments_and_shares": "Hirshfeld's and Voronoi's, in our DFT code", "nearest_atoms_of_the_replaced_atom_Å": {"O": [2.3, 2.3, 2.31, 2.31, 2.44, 2.44, 2.44, 2.44]}, "by_charge": {"+4": {"is_settled": false, "nearest_atoms_Å": {"O": [1.88, 1.89, 1.91, 2.02, 2.06, 2.64], "Al": [2.82]}, "guest_off_its_site_Å": 0.64, "largest_move_of_a_host_atom_Å": 1.45, "the_cell's_moment_μB": 2, "moment_on_the_guest_μB": 1.17, "highest_filled_orbital": {"eV": -0.17, "percent_on_the_guest": 0}, "lowest_empty_orbital": {"percent_on_the_guest": 1}}, "+2": {"nearest_atoms_Å": {"O": [1.96, 2.01, 2.06, 2.07, 2.92], "Al": [2.8, 3.01]}, "guest_off_its_site_Å": 0.67, "largest_move_of_a_host_atom_Å": 0.36, "the_cell's_moment_μB": 6, "moment_on_the_guest_μB": 3.19, "highest_filled_orbital": {"eV": -0.11, "percent_on_the_guest": 1}, "lowest_empty_orbital": {"eV": 1.77, "percent_on_the_guest": 0}}, "+1": {"nearest_atoms_Å": {"O": [2.0, 2.02, 2.07, 2.08, 2.13, 2.46, 2.95], "Al": [2.9]}, "guest_off_its_site_Å": 0.54, "largest_move_of_a_host_atom_Å": 0.34, "the_cell's_moment_μB": 5, "moment_on_the_guest_μB": 3.17, "highest_filled_orbital": {"eV": 0.06, "percent_on_the_guest": 1}, "lowest_empty_orbital": {"eV": 1.84, "percent_on_the_guest": 1}}, "0": {"nearest_atoms_Å": {"O": [2.04, 2.07, 2.07, 2.12, 2.15, 2.36, 2.9], "Al": [2.91]}, "guest_off_its_site_Å": 0.43, "largest_move_of_a_host_atom_Å": 0.28, "the_cell's_moment_μB": 4, "moment_on_the_guest_μB": 3.17, "highest_filled_orbital": {"eV": 0.21, "percent_on_the_guest": 1}, "lowest_empty_orbital": {"eV": 2.96, "percent_on_the_guest": 79}}, "-1": {"nearest_atoms_Å": {"O": [2.18, 2.18, 2.21, 2.22, 2.27, 2.4, 2.86, 2.91]}, "guest_off_its_site_Å": 0.36, "largest_move_of_a_host_atom_Å": 0.15, "the_cell's_moment_μB": 3, "moment_on_the_guest_μB": 2.74, "highest_filled_orbital": {"eV": 0.85, "percent_on_the_guest": 65}, "lowest_empty_orbital": {"eV": 6.25, "percent_on_the_guest": 88}}, "-2": {"nearest_atoms_Å": {"O": [2.14, 2.22, 2.28, 2.3, 2.4, 2.83], "Al": [2.75, 3.03]}, "guest_off_its_site_Å": 0.57, "largest_move_of_a_host_atom_Å": 0.21, "the_cell's_moment_μB": 2, "moment_on_the_guest_μB": 1.92, "highest_filled_orbital": {"eV": 4.41, "percent_on_the_guest": 90}, "lowest_empty_orbital": {"eV": 6.6, "percent_on_the_guest": 0}}}}, "DD-RSH-CAM": {"moments_and_shares": "Hirshfeld's and Voronoi's, in our DFT code", "nearest_atoms_of_the_replaced_atom_Å": {"O": [2.3, 2.3, 2.3, 2.3, 2.46, 2.46, 2.46, 2.46]}, "by_charge": {"+4": {"is_settled": false, "nearest_atoms_Å": {"O": [1.96, 2.03, 2.07, 2.1, 2.14, 2.85], "Al": [2.78]}, "guest_off_its_site_Å": 0.77, "largest_move_of_a_host_atom_Å": 1.53, "the_cell's_moment_μB": 4, "moment_on_the_guest_μB": 3.43, "highest_filled_orbital": {"eV": -0.2, "percent_on_the_guest": 0}, "lowest_empty_orbital": {"eV": 4.43, "percent_on_the_guest": 3}}, "+2": {"nearest_atoms_Å": {"O": [1.95, 2.0, 2.01, 2.07, 2.96], "Al": [2.78, 2.98]}, "guest_off_its_site_Å": 0.72, "largest_move_of_a_host_atom_Å": 0.38, "the_cell's_moment_μB": 6, "moment_on_the_guest_μB": 3.44, "highest_filled_orbital": {"eV": -0.1, "percent_on_the_guest": 0}, "lowest_empty_orbital": {"eV": 4.39, "percent_on_the_guest": 1}}, "+1": {"nearest_atoms_Å": {"O": [1.91, 1.98, 2.05, 2.07, 2.95], "Al": [2.79, 3.0]}, "guest_off_its_site_Å": 0.71, "largest_move_of_a_host_atom_Å": 0.42, "the_cell's_moment_μB": 3, "moment_on_the_guest_μB": 3.44, "highest_filled_orbital": {"eV": 0.15, "percent_on_the_guest": 0}, "lowest_empty_orbital": {"eV": 4.64, "percent_on_the_guest": 1}}, "0": {"nearest_atoms_Å": {"O": [2.02, 2.02, 2.07, 2.07, 2.08, 2.42], "Al": [2.89, 3.01]}, "guest_off_its_site_Å": 0.53, "largest_move_of_a_host_atom_Å": 0.29, "the_cell's_moment_μB": 4, "moment_on_the_guest_μB": 3.45, "highest_filled_orbital": {"eV": 0.24, "percent_on_the_guest": 0}, "lowest_empty_orbital": {"eV": 5.97, "percent_on_the_guest": 83}}, "-1": {"nearest_atoms_Å": {"O": [2.18, 2.2, 2.2, 2.24, 2.29, 2.39, 2.9], "Al": [2.93]}, "guest_off_its_site_Å": 0.37, "largest_move_of_a_host_atom_Å": 0.16, "the_cell's_moment_μB": 3, "moment_on_the_guest_μB": 2.83, "highest_filled_orbital": {"eV": 0.36, "percent_on_the_guest": 8}, "lowest_empty_orbital": {"eV": 8.4, "percent_on_the_guest": 0}}}}}, "structure": {"host": {"relaxed_in": "r²SCAN", "relaxed_by": "our DFT code", "cell": {"a": 12.01}, "sites": [["Y", "24c", 0.125, 0, 0.25], ["Al", "16a", 0, 0, 0], ["Al", "24d", 0.375, 0, 0.25], ["O", "96h", 0.0307, 0.0504, 0.649]], "starting_structure": "a measured one from the Crystallography Open Database"}, "defect_in_r²SCAN": {"supercell_vectors_Å": [[6.005, 6.005, -6.005], [6.005, 6.005, 6.005], [6.005, -6.005, -6.005]], "the_16_nearest_atoms_from_the_guest_by_charge_Å": {"+4, not settled": [["O", 0.59, -1.68, -0.34], ["O", -0.17, 1.89, 0.09], ["O", 0.5, -0.02, 1.84], ["O", -1.53, -0.88, 0.78], ["O", 1.74, 0.65, -0.87], ["O", -1.42, 0.14, -1.51], ["O", 1.96, -1.77, 0.16], ["Al", -2.76, -0.43, -0.44], ["Al", -1.35, -0.44, 2.64], ["Al", 1.67, 2.55, -0.37], ["Al", -1.42, 2.57, 1.17], ["Al", 3.11, -0.4, -0.43], ["O", 0.4, -0.95, -3.06], ["Al", 1.7, 1.09, 2.57], ["O", -1.96, 1.34, 2.3], ["Y", -1.3, 2.58, -1.89]], "+2, not settled": [["O", -1.33, 0.13, -1.36], ["O", 0.52, -0.06, 1.84], ["O", -1.48, -1.02, 0.79], ["O", 1.74, 0.57, -0.78], ["O", -0.07, 1.99, 0.09], ["Al", -2.74, -0.5, -0.39], ["O", 2.1, -1.84, 0.29], ["Al", -1.3, -0.5, 2.65], ["Al", 1.71, 2.54, -0.36], ["Al", -1.35, 2.56, 1.18], ["O", 0.0, -3.06, -0.78], ["O", 0.52, -0.92, -2.98], ["Al", 3.12, -0.54, -0.36], ["O", -1.89, 1.28, 2.25], ["Al", 1.77, 1.03, 2.6], ["Y", -1.25, 2.55, -1.89]], "+1, not settled": [["O", 0.25, 0.17, 2.02], ["O", -1.71, -0.78, 0.84], ["O", -0.31, 2.05, 0.11], ["O", 1.68, 0.91, -0.86], ["O", 1.63, -1.38, 0.28], ["O", -1.74, 0.35, -1.48], ["O", -0.32, -2.78, -0.71], ["O", 0.26, -0.65, -2.84], ["Al", 2.9, -0.27, -0.33], ["Al", -2.95, -0.27, -0.33], ["Al", -1.54, -0.26, 2.7], ["Al", 1.48, 2.74, -0.31], ["Al", 1.5, 1.27, 2.69], ["Al", -1.56, 2.73, 1.21], ["O", 2.09, 2.38, 1.46], ["O", -2.15, 1.52, 2.34]], "0": [["O", -1.73, -0.71, 0.84], ["O", 1.62, -1.29, 0.26], ["O", 0.25, 0.23, 2.08], ["O", -0.32, 2.14, 0.1], ["O", 1.73, 1.01, -0.91], ["O", -1.77, 0.43, -1.51], ["O", -0.34, -2.72, -0.7], ["Al", 2.9, -0.18, -0.34], ["O", 0.26, -0.58, -2.86], ["Al", -2.95, -0.18, -0.35], ["Al", -1.53, -0.18, 2.69], ["Al", 1.46, 2.8, -0.32], ["Al", 1.49, 1.33, 2.69], ["Al", -1.55, 2.8, 1.2], ["Y", 1.45, -1.69, 2.69], ["Al", 1.41, -3.19, -0.35]], "-1": [["O", 0.25, 0.2, 2.15], ["O", -1.8, -0.81, 0.91], ["O", -0.29, 2.19, 0.13], ["O", 1.78, 0.99, -0.9], ["O", 1.75, -1.39, 0.35], ["O", -1.83, 0.43, -1.51], ["O", -0.31, -2.76, -0.68], ["Al", 2.9, -0.22, -0.3], ["O", 0.27, -0.6, -2.85], ["Al", -2.93, -0.22, -0.3], ["Al", -1.52, -0.21, 2.7], ["Al", 1.47, 2.77, -0.29], ["Al", 1.49, 1.31, 2.72], ["Al", -1.53, 2.79, 1.23], ["Y", 1.46, -1.71, 2.68], ["Al", 1.44, -3.18, -0.3]], "-2": [["O", -0.01, 0.17, 2.09], ["O", 1.61, 0.98, -1.11], ["O", 1.63, -1.54, 0.13], ["O", -0.55, 2.22, -0.09], ["O", -2.09, -0.86, 0.74], ["Al", 2.67, -0.28, -0.5], ["O", -2.23, 0.41, -1.81], ["Al", 1.22, 2.72, -0.49], ["O", -0.54, -2.86, -0.9], ["Al", -1.77, -0.26, 2.5], ["Al", 1.25, 1.26, 2.53], ["O", 0.01, -0.64, -3.07], ["Al", -3.16, -0.26, -0.51], ["Y", 1.21, -1.73, 2.43], ["O", 1.86, 2.39, 1.31], ["Al", -1.78, 2.76, 1.01]]}}}, "notes": {"on all the methods": ["Charges from +4 to −4 were calculated, in a supercell of 80 atoms whose images lie 10.4 Å apart. There, at one mean-value k-point, away from Γ, VASP relaxed 125 defect structures with PBEsol, and then, with r²SCAN, the best at each charge that the defect held. A relaxation stops, often at its first step in the second functional, once it is predicted to gain under 4 meV more in the first or 8 meV in the second (16 after its first step), and that gain is counted. One that runs out of steps may have up to 50 meV left. The size correction (after Kumagai and Oba) uses a static permittivity of 11.2. Of the structures in PBEsol, 40 began from random distortions, at charges of +3, +2, +1, 0, −1 and −2. Where PBEsol left other forms near the best there, the lowest few were relaxed in r²SCAN too. Last, 20 in PBEsol began from the best structure of a nearby charge. That stage found no clearly lower state that is counted. Since the first supercell's size can decide between close structures, one more of them, at a charge of +3, was relaxed in r²SCAN in a larger one too. No clearly lower state came of that. Afterwards the best structure was relaxed again in r²SCAN with another net moment: 2 μB at +4, 4 μB at +4, 1 μB at +3, 3 μB at +3 and 6 μB at +2. Such starting structures were picked by the spins that a hybrid or a second code had found in a first pass, by close d orbitals, or by the next charge's new spin. That gave a lower state, in the first supercell by 0.55 eV at +4 (from 0 to 2 μB).", "An electron that might trap itself beside it wasn't sought.", "Only the nearest neighbours are listed, so longer bonds may be left out.", "Every value leaves out spin–orbit coupling, which in r²SCAN hardly changes the host's gap.", "The host was relaxed with its symmetry kept. On a coarser k-mesh that both codes took, VASP's gap with the supercell's PAW files differs from our DFT code's in HSE06 by +0.012 eV (+0.2%).", "DD-RSH-CAM's share of exact exchange comes from the electronic permittivity in r²SCAN, and wasn't made self-consistent. Fitted to the screening in the random-phase approximation on r²SCAN's bands, its inverse range is 1.45 Å⁻¹.", "The search can still miss a lower structure. In 91 settled defects of a random sample, twelve further random starting structures at each charge that they held lowered the least energy at some Fermi level by over 0.1 eV in 11, in r²SCAN's first supercell. The median of those falls was 0.4 eV (17% of the gap), and the largest 1.9 eV. Counting unstable charges too, 27 of 424 states fell by over 0.1 eV. This record's values include no such further random structures.", "To scale any error here, 0.1 eV is 1.6% of this crystal's gap in HSE06. The tests and other runs of ours that the methods' notes cite mostly used earlier builds of the programs."], "on r²SCAN": ["Aligned by the mean electrostatic potential, HSE06's valence-band top lies 0.83 eV below r²SCAN's, and its conduction-band bottom 0.31 eV above r²SCAN's, whose gap is 5.12 eV with the supercell's settings. Unless it is said below, a deep level stays put while those edges move, so its depth changes by that edge's shift.", "With r²SCAN, VASP also relaxed the states that are stable or nearly so in a larger supercell, of 160 atoms whose images lie 12.0 Å apart, and corrected them likewise. That changed their energies by −0.72 eV at +4, −0.23 eV at +3, −0.10 eV at +2, −0.03 eV at +1, −0.01 eV at 0, 0.00 eV at −1 and −0.03 eV at −2. The results include those changes, while the structures and the relaxation that follows a capture are the first cell's. Any other charge takes the change of the nearest one that was repeated. Counting from the valence-band top, the first cell alone gave (+3/+2) at 0.15 eV; (+2/+1) at 0.50 eV; (+1/0) at 0.89 eV; (0/−1) at 2.22 eV; (−1/−2) at 5.72 eV. Not all of that is settled. A still larger cell might move (+4/+2) by up to as much again, either way.", "At a charge of 0, with four unpaired electrons and 77% of the atoms' spin on one Co, it has 6 O at 2.05 to 2.37 Å, where Y had 8 O at 2.31 to 2.44 Å (of which 2 O are now 2.83 to 2.93 Å away), and lies 0.4 Å off the site. At a charge of −1, with three unpaired electrons and 92% of the atoms' spin on one Co, it has 6 O at 2.17 to 2.41 Å, where Y had 8 O at 2.31 to 2.44 Å (of which 2 O are now 2.86 to 2.92 Å away), and lies 0.4 Å off the site. At a charge of +1, with five unpaired electrons and 65% of the atoms' spin on one Co, it has 6 O at 2.04 to 2.31 Å, where Y had 8 O at 2.31 to 2.44 Å (of which 2 O are now 2.89 to 2.93 Å away), and lies 0.4 Å off the site. At a charge of +2, with four unpaired electrons and 61% of the atoms' spin on one Co, it has 5 O at 1.91 to 2.00 Å, where Y had 8 O at 2.31 to 2.44 Å (of which 3 O are now 2.81 to 3.16 Å away), and lies 0.7 Å off the site. At a charge of −2, with two unpaired electrons and 95% of the atoms' spin on one Co, it has 5 O at 2.10 to 2.38 Å, where Y had 8 O at 2.31 to 2.44 Å (of which 3 O are now 2.90 to 3.13 Å away), and lies 0.6 Å off the site.", "At a charge of 0 the defect can capture an electron from the conduction-band bottom, which frees 4.03 eV. The atoms then move, by 1.3 amu^½ Å in mass-weighted distance, and give 0.91 eV to phonons, so the emission peaks at 3.12 eV. Of that relaxation, 0.41 eV is the correction for the cell's size, mostly for the ions' polarisation beyond it. The motion and its forces are only those within the cell. By the forces that set off that motion, the phonons' mean energy is 71 meV, and so the Huang–Rhys factor is 13. That makes the band 0.60 eV wide at half its height in the cold, and 0.64 eV at 300 K. The two states' parabolas cross 2.7 eV up, which is the classical barrier to capture without light. Any error in HSE06's gap passes into these energies. Stiff modes rule the phonons' mean energy, so the Huang–Rhys factor is a lower bound. This isn't the light of a transition within Co's own d or f shells, which wasn't calculated. The electron is taken from its band's edge, though by this method it first traps itself in this crystal, by perhaps 0.25 eV, which would lower the zero-phonon line by as much. In our tests of an earlier version of this method in GaN, emission peaks were 0.15 to 0.9 eV too low, or 4 to 26% of its gap.", "At a charge of −4 at least one starting structure didn't settle, or moved atoms too far out for this cell, and is left out. Where Co has a partly filled d or f shell, its levels are less sure, since r²SCAN misplaces such a shell. The spin isn't settled, since in the first supercell, with two unpaired electrons the charge of +2 lies only about 0.01 eV higher than with four; and with one unpaired electron the charge of +1 lies only about 0.05 eV higher than with five.", "At a charge of +4 the last holes include some on the host's atoms, up to 3.2 Å from the guest. Their level is hardly deeper, if at all, than that of a hole in the perfect crystal, which we estimate at 0.66 eV. So that charge isn't counted. Whether a charge more positive than +2 is stable isn't known, since that turns on an energy that this method can't give.", "These numbers aren't settled, and are only for information. With the Fermi level at the valence-band top, the formation energy came out at 0.00 eV at a charge of +4 and 0.37 eV at +3. Counted from the valence-band top, the runs put the level (+4/+2) at 0.32 eV.", "With the Fermi level at the valence-band top, the formation energy is 25.20 eV at a charge of −4. By these runs that charge is never stable, and in a larger cell the defect may not keep it.", "O₂ is taken as no richer than at 1000 K and 1 bar, and all else is at 0 K. With the Fermi level less than 1.89 eV below the conduction-band bottom its energy is below zero, so it would form until it had pushed the Fermi level back.", "The size correction reaches 1.8 eV in the first supercell, so the energy at a charge of −3 is less sure. The level (+2/+1) lies inside r²SCAN's own valence band, and would leave the gap if it moved with that edge to HSE06's. By this method, the last hole at a charge of +2 is bound hardly more deeply, if at all, than one that traps itself in the perfect crystal, which gains 0.66 eV with its self-interaction avoided. So it may belong or pass to the host, and that charge may not be stable. HSE06 often makes so wide a gap too narrow, by a few tenths of an eV or, in the widest, by over 2 eV, so levels may lie further from one edge or both than is given, and one just inside the true gap may be missed. The edges' error also passes into the formation energies of charged states, and of those with a shallow or localised carrier.", "The chemical potentials rest on energies at 0 K in r²SCAN, by our DFT code, of the elements, the host and any competing phases, each relaxed within its symmetry and searched for lower magnetic states in small cells. Those phases were picked from lists of known and predicted crystals by earlier calculations and learned potentials' estimates, so one may have been missed. Unmeasured cells that seem to be only the host with a little of the guest weren't counted."], "on HSE06": ["Our DFT code then relaxed the perfect cell and 21 of the defect's structures in HSE06, on the same lattice. The perfect cell's atoms moved by up to 0.01 Å, which gained 0.02 eV, and the defect's structures were given the same moves beforehand. The valence-band top and the gap of 6.28 eV are HSE06's by our DFT code for the crystal's own cell, whose atoms were relaxed likewise, but on a k-mesh and with its symmetry kept. That widened the gap by 0.03 eV.", "At a charge of +4, some of the holes are in a bond between the host's own O atoms. In HSE06 the lowest such bond that we found in the perfect crystal, calculated likewise, has its own level (+2/0) 0.34 eV above the valence-band top. The defect's state in HSE06 lies 0.42 eV higher than it would with such holes in such bonds far away, so they are taken as the host's, and that method counts no charge from +4 up. Whether a charge more positive than +2 is stable isn't known.", "At each structure's end our DFT code searched for a lower electronic state, with the net spin free. The atoms were held in that search, so it can miss a state that is lower only once they have moved. At a charge of −4 the state that counts is that search's, with opposed moments and no net spin, and lies 0.09 eV below the state with no net spin from which the search began, which is part of its gain on relaxing.", "At a charge of +4 the defect was also relaxed from the structure and spin that it has in DD-RSH-CAM, which gave no clearly lower state that it holds tightly. At a charge of +3 the defect was also relaxed from the structure and spin that it has in DD-RSH-CAM, which gave no clearly lower state that it holds tightly. At a charge of +2 the defect was also relaxed from the structure and spin that it has in DD-RSH-CAM, which gave the state that counts, whose gain on relaxing is from there. At a charge of +1 the defect was also relaxed from the structure and spin that it has in DD-RSH-CAM, which gave no clearly lower state that it holds tightly.", "With r²SCAN, VASP also relaxed the states that are stable or nearly so in a larger supercell, of 160 atoms whose images lie 12.0 Å apart, and corrected them likewise. That changed their energies by −0.72 eV at +4, −0.23 eV at +3, −0.10 eV at +2, −0.03 eV at +1, −0.01 eV at 0, 0.00 eV at −1 and −0.03 eV at −2. HSE06 wasn't run in that cell, and its energies at those charges are given the same changes. A still larger cell might move a level by up to as much again, either way. Any other charge takes the change of the nearest one that was repeated.", "As the Fermi level rises through the gap, the defect's charge seems to go from +4 to +2, then +1, then 0, then −1, then −2. (+4/+2) isn't settled, and came out 0.14 eV above the valence-band top and 6.15 eV below the conduction-band bottom. It takes more than one electron at once (negative U), and there the charge +3 lies 0.46 eV higher. (+2/+1) lies 0.41 eV above the valence-band top and 5.87 eV below the conduction-band bottom. (+1/0) lies 0.72 eV above the valence-band top and 5.56 eV below the conduction-band bottom. (0/−1) lies 1.79 eV above the valence-band top and 4.49 eV below the conduction-band bottom. (−1/−2) lies 5.92 eV above the valence-band top and 0.36 eV below the conduction-band bottom.", "Counting from the valence-band top, the study from r²SCAN's energies, in HSE06's gap of 6.25 eV on r²SCAN's structure, has (+4/+2) at 0.32 eV; (+2/+1) at 0.57 eV; (+1/0) at 0.92 eV; (0/−1) at 2.23 eV; (−1/−2) at 5.69 eV. Not all of that study's levels are settled.", "At a charge of 0, with four unpaired electrons and 79% of the atoms' spin on one Co, it has 6 O at 2.04 to 2.36 Å, where Y had 8 O at 2.30 to 2.44 Å (of which 2 O are now 2.90 to 2.98 Å away), and lies 0.4 Å off the site. At a charge of +1, with five unpaired electrons and 63% of the atoms' spin on one Co, it has 6 O at 2.00 to 2.46 Å, where Y had 8 O at 2.30 to 2.44 Å (of which 2 O are now 2.95 to 3.27 Å away), and lies 0.5 Å off the site. At a charge of −1, with three unpaired electrons and 92% of the atoms' spin on one Co, it has 6 O at 2.18 to 2.40 Å, where Y had 8 O at 2.30 to 2.44 Å (of which 2 O are now 2.86 to 2.91 Å away), and lies 0.4 Å off the site. At a charge of −2, with two unpaired electrons and 95% of the atoms' spin on one Co, it has 5 O at 2.14 to 2.40 Å, where Y had 8 O at 2.30 to 2.44 Å (of which 3 O are now 2.83 to 3.09 Å away), and lies 0.6 Å off the site.", "The defect's own relaxation in HSE06 gained 0.05 eV at +4, 0.13 eV at +3, 0.06 eV at +2, 0.51 eV at +1, 0.03 eV at 0, 0.01 eV at −1, 0.03 eV at −2, 0.02 eV at −3 and 0.12 eV at −4.", "At a charge of 0 the defect can capture an electron from the conduction-band bottom, which frees 4.49 eV. The atoms then move, by 1.6 amu^½ Å in mass-weighted distance, and give 1.10 eV to phonons, so the emission peaks at 3.39 eV. Of that relaxation, 0.43 eV is the correction for the cell's size, mostly for the ions' polarisation beyond it. The motion and its forces are only those within the cell. By the forces that set off that motion, the phonons' mean energy is 71 meV, and so the Huang–Rhys factor is 16. That makes the band 0.66 eV wide at half its height in the cold, and 0.70 eV at 300 K. The two states' parabolas cross 2.6 eV up, which is the classical barrier to capture without light. Any error in HSE06's gap passes into these energies. Stiff modes rule the phonons' mean energy, so the Huang–Rhys factor is a lower bound. This isn't the light of a transition within Co's own d or f shells, which wasn't calculated. This hybrid's light, as it's calculated here, wasn't checked against measurement.", "At a charge of −4 at least one starting structure didn't settle, or moved atoms too far out for this cell, and is left out. Where Co has a partly filled d or f shell, its levels are less sure, since its starting structures and spins come from semilocal functionals, and a hybrid too can misplace such a shell. That near the valence-band top, and at so high a charge, (+4/+2) may not lie in the gap at all, given the error of the correction for the cell's size.", "In the study in r²SCAN, the last hole at a charge of +2 is bound hardly more deeply, if at all, than one that traps itself in the perfect crystal, which gains 0.66 eV with its self-interaction avoided. So it may belong or pass to the host, and that charge may not be stable. HSE06 often makes so wide a gap too narrow, by a few tenths of an eV or, in the widest, by over 2 eV, so levels may lie further from one edge or both than is given, and one just inside the true gap may be missed.", "The search can miss holes that are trapped on separate anions, and the hybrid was given a further start for them only where its notes say so, on one choice of atoms. So a state with several holes may lie lower than any here, by some tenths of an eV or more, which would move or add levels on the valence band's side."], "on DD-RSH-CAM": ["Our DFT code then relaxed the perfect cell and 20 of the defect's structures in DD-RSH-CAM, on the same lattice. The perfect cell's atoms moved by up to 0.02 Å, which gained 0.08 eV, and the defect's structures were given the same moves beforehand. The valence-band top and the gap of 8.08 eV are DD-RSH-CAM's by our DFT code for the crystal's own cell, whose atoms were relaxed likewise, but on a k-mesh and with its symmetry kept. That widened the gap by 0.01 eV. DD-RSH-CAM's share of exact exchange falls from 100% at short range to 29% at long range, which is the inverse of the crystal's electronic permittivity, and is half way between at 0.3 Å.", "At a charge of +4, some of the holes are in a bond between the host's own O atoms. In DD-RSH-CAM the lowest such bond that we found in the perfect crystal, calculated likewise, has its own level (+2/0) 1.56 eV above the valence-band top. The defect's state in DD-RSH-CAM lies 0.50 eV higher than it would with such holes in such bonds far away, so they are taken as the host's, and that method counts no charge from +4 up. Whether a charge more positive than +2 is stable isn't known.", "At each structure's end our DFT code searched for a lower electronic state, with the net spin free. The atoms were held in that search, so it can miss a state that is lower only once they have moved. At a charge of +4 the state that counts is that search's, with four unpaired electrons, and lies 0.03 eV below the state with four unpaired electrons from which the search began, which is part of its gain on relaxing. At a charge of +2 the state that counts is that search's, with six unpaired electrons, and lies 1.03 eV below the state with four unpaired electrons from which the search began, which is part of its gain on relaxing.", "At a charge of +4 the defect was also relaxed from the structure and spin that it has in HSE06, which gave no clearly lower state that it holds tightly. At a charge of +3 the defect was also relaxed from the structure and spin that it has in HSE06, which gave no clearly lower state that it holds tightly. At a charge of +2 the defect was also relaxed from the structure and spin that it has in HSE06, which gave no clearly lower state that it holds tightly.", "With r²SCAN, VASP also relaxed the states that are stable or nearly so in a larger supercell, of 160 atoms whose images lie 12.0 Å apart, and corrected them likewise. That changed their energies by −0.72 eV at +4, −0.23 eV at +3, −0.10 eV at +2, −0.03 eV at +1, −0.01 eV at 0, 0.00 eV at −1 and −0.03 eV at −2. DD-RSH-CAM wasn't run in that cell, and its energies at those charges are given the same changes. A still larger cell might move a level by up to as much again, either way. Any other charge takes the change of the nearest one that was repeated.", "As the Fermi level rises through the gap, the defect's charge seems to go from +4 to +2, then +1, then 0, then −1. (+4/+2) isn't settled, and came out 1.31 eV above the valence-band top and 6.77 eV below the conduction-band bottom. It takes more than one electron at once (negative U), and there the charge +3 lies 0.16 eV higher. (+2/+1) lies 1.77 eV above the valence-band top and 6.31 eV below the conduction-band bottom. (+1/0) lies 2.17 eV above the valence-band top and 5.91 eV below the conduction-band bottom. (0/−1) lies 2.76 eV above the valence-band top and 5.32 eV below the conduction-band bottom.", "Counting from the valence-band top, the study from r²SCAN's energies, in HSE06's gap of 6.3 eV, has (+4/+2) at 0.32 eV; (+2/+1) at 0.57 eV; (+1/0) at 0.92 eV; (0/−1) at 2.23 eV; (−1/−2) at 5.69 eV. That puts (+4/+2) 5.93 eV, (+2/+1) 5.69 eV, (+1/0) 5.33 eV, (0/−1) 4.03 eV and (−1/−2) 0.56 eV below HSE06's conduction-band bottom. Not all of that study's levels are settled.", "At a charge of 0, with four unpaired electrons and 86% of the atoms' spin on one Co, it has 6 O at 2.02 to 2.42 Å, where Y had 8 O at 2.30 to 2.46 Å (of which 2 O are now 3.07 to 3.12 Å away), and lies 0.5 Å off the site. At a charge of +1, with three unpaired electrons and 70% of the atoms' spin on one Co, it has 5 O at 1.91 to 2.07 Å, where Y had 8 O at 2.30 to 2.46 Å (of which 3 O are now 2.95 to 3.20 Å away), and lies 0.7 Å off the site. At a charge of −1, with three unpaired electrons and 95% of the atoms' spin on one Co, it has 6 O at 2.18 to 2.39 Å, where Y had 8 O at 2.30 to 2.46 Å (of which 2 O are now 2.90 to 2.94 Å away), and lies 0.4 Å off the site.", "The defect's own relaxation in DD-RSH-CAM gained 1.49 eV at +4, 1.66 eV at +3, 2.47 eV at +2, 1.55 eV at +1, 0.12 eV at 0, 0.01 eV at −1, 0.09 eV at −2, 0.07 eV at −3 and 2.04 eV at −4.", "At a charge of 0 the defect can capture an electron from the conduction-band bottom, which frees 5.32 eV. The atoms then move, by 2.2 amu^½ Å in mass-weighted distance, and give 1.32 eV to phonons, so the emission peaks at 4.00 eV. Of that relaxation, 0.44 eV is the correction for the cell's size, mostly for the ions' polarisation beyond it. The motion and its forces are only those within the cell. By the forces that set off that motion, the phonons' mean energy is 72 meV, and so the Huang–Rhys factor is 18. That makes the band 0.72 eV wide at half its height in the cold, and 0.77 eV at 300 K. The two states' parabolas cross 3.0 eV up, which is the classical barrier to capture without light. Any error in DD-RSH-CAM's gap passes into these energies. Stiff modes rule the phonons' mean energy, so the Huang–Rhys factor is a lower bound. This isn't the light of a transition within Co's own d or f shells, which wasn't calculated. This hybrid's light, as it's calculated here, wasn't checked against measurement.", "At a charge of −4 at least one starting structure didn't settle, or moved atoms too far out for this cell, and is left out. Where Co has a partly filled d or f shell, its levels are less sure, since its starting structures and spins come from semilocal functionals, and a hybrid too can misplace such a shell.", "In the study in r²SCAN, the last hole at a charge of +2 is bound hardly more deeply, if at all, than one that traps itself in the perfect crystal, which gains 0.66 eV with its self-interaction avoided. So it may belong or pass to the host, and that charge may not be stable. In our tests on oxides of Zn, Cd or main-group metals, DD-RSH-CAM's gap was usually wider than the measured one, in nine of them by 0.7 eV on average. So this gap may be too wide, and levels may lie nearer one edge or both than is given.", "The search can miss holes that are trapped on separate anions, and the hybrid was given a further start for them only where its notes say so, on one choice of atoms. So a state with several holes may lie lower than any here, by some tenths of an eV or more, which would move or add levels on the valence band's side.", "No charge more positive than +4 was calculated, though it may reach one, so a level may be missing, and the formation energy too high."]}, "run_times": ["HSE06 single point, with a search for lower states, in our DFT code, 2 runs (80 atoms): 205 to 516 s each on 8 vCPUs (AMD EPYC, Intel Xeon).", "HSE06 relaxation, with a search for lower states, in our DFT code, 22 runs (80 atoms): 130 to 6,476 s each on 8 vCPUs (AMD EPYC, Intel Xeon).", "HSE06 band edges of the host in our DFT code (80 atoms): 66 s on 16 vCPUs (AMD EPYC).", "HSE06 relaxation of the host's own cell in our DFT code (80 atoms): 94 s on 8 vCPUs (AMD EPYC).", "HSE06 band edges of the host in our DFT code (80 atoms): 434 s on 8 vCPUs (Intel Xeon).", "DD-RSH-CAM single point, with a search for lower states, in our DFT code, 2 runs (80 atoms): 325 to 790 s each on 8 vCPUs (AMD EPYC).", "DD-RSH-CAM relaxation, with a search for lower states, in our DFT code, 21 runs (80 atoms): 237 to 19,258 s each on 8 vCPUs (AMD EPYC, Intel Xeon).", "DD-RSH-CAM band edges of the host in our DFT code (80 atoms): 80 s on 16 vCPUs (AMD EPYC).", "DD-RSH-CAM relaxation of the host's own cell in our DFT code (80 atoms): 570 s on 8 vCPUs (Intel Xeon).", "DD-RSH-CAM band edges of the host in our DFT code (80 atoms): 540 s on 8 vCPUs (Intel Xeon).", "HSE06 single point of a reference in our DFT code, 2 runs (2 atoms): 32 to 372 s each on 8 vCPUs (AMD EPYC).", "r²SCAN single point, with a search for lower states, in our DFT code, 7 runs (80 atoms): 51 to 203 s each on 8 vCPUs (AMD EPYC, Intel Xeon).", "r²SCAN single point of a reference in our DFT code, 2 runs (2 atoms): 11 to 17 s each on 8 vCPUs (AMD EPYC, Intel Xeon)."]}